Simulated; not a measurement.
{"formula": "AlTaO4", "space_group": "I4_1/a", "property": "electric field gradients and quadrupole couplings", "method": {"name": "r²SCAN", "program": "dft", "known_error": "In our tests on 74 crystals, 83 quadrupole couplings of various elements lay typically 10% from the measured ones, and within 25% four times in five, though small ones can be far off."}, "notes": ["The gradients are for atoms at rest. Vzz is the tensor's principal value of largest size. A coupling is the size of eQVzz/h, for the isotope's tabulated quadrupole moment Q (Stone, IAEA, INDC(NDS)-0833, 2021).", "Spin–orbit coupling is left out, which can move the gradients at and beside Ta. In our tests it moved some heavy elements' by next to nothing, and Bi's in Bi₂Se₃ by over half.", "The remaining notes are on the crystal's structure and ground state.", "In a wide-gap oxide of Ti, V, Nb, Ta, Mo or W, the gap in r²SCAN is typically 0 to 15% below the measured edge of absorption, by our tests."], "structure": {"origin_choice": 2, "cell": {"a": 4.763, "c": 10.13}, "sites": [["Al", "4a", 0, 0.25, 0.125], ["Ta", "4b", 0, 0.25, 0.625], ["O", "16f", 0.1849, 0.0276, 0.7959]], "relaxed_in": "r²SCAN", "starting_structure": "a calculated one from the Open Quantum Materials Database"}, "values": {"sites": {"Al": {"Vzz_1e21_V_per_m2": 3.49, "asymmetry": 0.0, "Vzz_axis": "along c", "isotope": "27Al", "quadrupole_coupling_size_MHz": 12.4, "highest_NQR_line_MHz": 3.71}, "Ta": {"Vzz_1e21_V_per_m2": 16.2, "asymmetry": 0.0, "isotope": "181Ta", "quadrupole_coupling_size_MHz": 1242, "highest_NQR_line_MHz": 266}, "O": {"Vzz_1e21_V_per_m2": -4.8, "asymmetry": 0.3, "isotope": "17O", "quadrupole_coupling_size_MHz": 2.97, "highest_NQR_line_MHz": 0.875}}}, "ground_state": {"method": "r²SCAN", "program": "dft", "energy_above_hull_meV_per_atom": 58, "magnetic_order": "none"}, "notes_on_the_results": {"notes": ["By Löwdin's projections, Al's p orbital along the axis of Vzz holds 0.37 electrons, and the two across it 0.43 each on average. These counts move charge from anions to cations, so they compare only between sites with like neighbours, and to about 0.03 electron. In our tests an imbalance of under 0.2 electron followed the gradient poorly.", "The remaining notes are on the crystal's structure and ground state.", "The crystal's relaxation began in space group C2/c with 12 atoms in the primitive cell, and ended within 0.03 Å of the higher symmetry of space group I4_1/a.", "The crystal lies 58 meV per atom above another structure of this formula, a measured one (COD 9004254) in space group Pbcn."]}, "run_times": {"this_property": ["r²SCAN single point with electric field gradients (12 atoms, 320 k-points): 12 s on 4 vCPUs (AMD EPYC).", "r²SCAN single point (12 atoms, 320 k-points): 16 s on 4 vCPUs (AMD EPYC).", "Together these used 1.9 vCPU-minutes."]}}